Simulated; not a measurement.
{"formula": "ZrRu4Zn2Ge", "space_group": "P4/mmm", "property": "optical response and colour of a metal", "method": {"name": "r²SCAN", "program": "dft", "known_error": "In our tests on 21 metals, its reflectance near 633 nm missed the measured one by 4 percentage points in the median, but by 19 to 28 in copper, TiN and AuAl₂, and in an earlier test by 38 in VN."}, "notes": ["The spectrum is that of independent particles, without local fields or spin–orbit coupling. The free electrons' damping isn't calculated, but taken as 0.1 eV. The transitions between bands are smeared by 0.1 eV, and their lifetimes, which would smooth peaks and dips, are left out.", "A reflectance is a flat surface's at normal incidence, and the colour is that of its mirror reflection in daylight. They and ε are means over polarisations. The film is free-standing and has that mean ε, and the sunlight is AM1.5G. The sphere is far smaller than the wavelength, and a value for a range is a mean over photon energy. The dip is the lowest clear local minimum from 390 to 750 nm, and its place is only rough.", "These are the figures of the magnetic order that is given, and can change much with that order. The plasma energy and colour can be far off if the moments are false.", "The lowest plasmon is taken as the first energy at which ε₁ rises through zero with an ε₂ under 2, or under 5 if that zero is sharp. The strongest peak of energy loss can lie far higher. Over 8 eV ε₁ often grazes zero, so the plasmon can be many eV wide, and another zero could have counted. Its energy hasn't been tested against measurement."], "caution": "The crystal's structure or ground state is in some doubt; see the notes after the results.", "values": {"unscreened_plasma_energy_of_free_electrons_eV": 4.66, "least_unscreened_plasma_energy_over_polarisations_eV": 4.3, "polarisation_of_plasmon_and_onset": "across c", "lowest_plasmon_eV": 19.3, "interband_onset_eV": null, "reflectance_percent": {"450 nm": 45, "550 nm": 42, "633 nm": 45, "650 nm": 46}, "permittivity_at_633_nm": {"ε1": 2.1, "ε2": 13}, "dip_in_reflectance": {"wavelength_nm": 580, "reflectance_percent": 41}, "interband_ε2": {"0.5 eV": 95, "0.75 eV": 44, "1 eV": 31, "1.25 eV": 22, "1.5 eV": 16, "2 eV": 12, "3 eV": 19, "5 eV": 11}, "colour_CIELAB": {"L*": 72, "a*": 1, "b*": -3, "C*": 3}, "sunlight_absorbed_by_an_opaque_piece_percent": 43, "daylight_through_a_10_nm_film_percent": 31, "width_of_hyperbolic_range_eV": 0.0, "absorption_of_a_small_sphere_in_water_um2_per_um3": {"400 to 700 nm": 12, "700 to 1350 nm": 7.0}, "mean_interband_ε2_from_800_to_2500_nm": 36}, "structure": {"cell": {"a": 4.316, "c": 6.167}, "sites": [["Zr", "1a", 0, 0, 0], ["Ru", "4i", 0, 0.5, 0.2707], ["Zn", "1b", 0, 0, 0.5], ["Zn", "1c", 0.5, 0.5, 0], ["Ge", "1d", 0.5, 0.5, 0.5]], "relaxed_in": "r²SCAN", "starting_structure": "a calculated one from the Open Quantum Materials Database"}, "ground_state": {"method": "r²SCAN", "program": "dft", "energy_above_hull_meV_per_atom": 98, "magnetic_order": "ferromagnetic", "kind_of_order_is_decided_in_this_method": false}, "notes_on_the_results": {"notes": ["The free electrons' plasma energy is 4.66 eV (4.8 across c and 4.3 along c). The plasmon is given for light polarised across c, where the crystal conducts best. That polarisation's ε₁ first rises through zero at 1.65 eV, but with an ε₂ of 13 that is too damped to count as a plasmon. The lowest zero that is sharp, or has little loss, is the plasmon at 19.30 eV.", "Up to 8 eV, the mean ε₂ of the transitions between bands has a local peak of 20 at 3.1 eV. For light polarised across c, the ε₂ of the transitions between bands is already over 1 at 0.3 eV, the lowest energy that is looked at, so no onset is given. A clear window, in which it stays under 1 just above the plasmon, is looked for only where the plasmon lies under 5 eV.", "At 633 nm, by axis, ε is 4.2 + 13i across c and −2.2 + 13i along c. Depending on the polarisation, it reflects 42% across c and 50% along c, a contrast of 8 points.", "Between 0.5 and 5 eV, a small sphere of it in water absorbs with its most prominent peak at 2.00 eV, where its cross-section for each volume is 14 μm² per μm³ and ε is −1.0 + 12i for the polarisation that absorbs most. By 5 eV that cross-section has risen further, to 47. The sphere's plasmon needs ε₁ near −3.5 and a small ε₂.", "From 4.50 eV to 5.09 eV, ε₁ is negative for one polarisation and positive for another, and that is the widest of several such stretches. But to count as hyperbolic it has to be larger in size than ε₂ in both, and no such range is 0.05 eV wide. Within that stretch it comes nearest at 4.72 eV, where ε is −1.4 + 12i across c and 1.0 + 12i along c.", "The remaining notes are on the crystal's structure and ground state.", "The magnetic order is undecided, since the lowest states are too close to rank with confidence. DFT often gives a metal weak moments that the real one lacks, so this one's may not be real."]}, "run_times": {"this_property": ["r²SCAN single point with independent-particle optics (8 atoms, 768 k-points, 384-point k-mesh for the optics, 120 bands, k·p interpolation between the k-points, spin-polarised): 3.4 min on 4 vCPUs (Intel Xeon)."]}}